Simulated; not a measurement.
{"property": "how strain changes a point defect's energies", "host": "orthorhombic NiSi", "formula": "NiSi", "defect": "Mo on a site of Ni", "symbol": "Mo_Ni", "method": "Plane-wave PAW DFT, in a supercell of 96 sites with 4×4×4 k-points, Methfessel–Paxton smearing of 0.2 eV and the defect's own symmetry, at 0 K and without vibrations, dispersion or spin–orbit coupling. It started on that site and was rattled and relaxed, and no other site was searched. PBEsol relaxed the atoms to 0.005 eV/Å without strain, and to 0.01 at each strain of the series. r²SCAN and RPBE each moved the atoms again, without strain. Each method has its own lattice and elastic constants, and its cutoff's middle is 390 eV in PBEsol, 570 eV in r²SCAN and 390 eV in RPBE. Each relaxed cell was searched for lower electronic states of that symmetry. A strained one starts from the unstrained structure and magnetic order, so another form may come lower under strain. Dipoles come from the stress less the perfect supercell's, averaged over the defect's own symmetry.", "known_error": "On about 4×4×4 k-points the main method (PBEsol, or RPBE in Fe, Co and Ni) missed 63 measured volumes of solutes and vacancies in elemental metals by just over 25% of their mean size on average, with every clear sign right, which narrowly fails a mark that was set beforehand. It was worst in iron and for both vacancies that were checked, whose contractions came out about twice the measured ones. No compound was checked. The series' departures from straight lines depend on the k-mesh, and are unsure.", "definitions": "Strain and stress are positive in tension. The conventional cell's a lies along x and its b in the plane of x and y, and tensors are listed as xx, yy, zz, yz, xz and xy. The elastic dipole is minus the formation energy's slope in the strain, with the atoms' chemical potentials fixed. The relaxation volume is that energy's slope in the pressure, where 1 Å³ is 6.24 meV/GPa. It's the crystal's change of volume at a fixed number of sites. An atom's listed neighbours are only its nearest, and may leave out bonds that are over about a tenth longer. Under biaxial strain the crystal is a film on the named plane with a free face, and under uniaxial stress a bar along the named direction with free sides, both by linear elasticity.", "notes": ["In this host the slopes under biaxial strain or uniaxial stress depend on the k-mesh, and are rough. In four repeats on a finer k-mesh in this host, a slope under biaxial strain or uniaxial stress moved by 12 to 43% of its record's largest."], "host_crystal": {"space_group": "Pnma", "a_b_c_Å": {"PBEsol": [5.099, 3.359, 5.511], "r²SCAN": [5.111, 3.345, 5.568], "RPBE": [5.213, 3.378, 5.667]}, "volume_per_atom_Å3": {"PBEsol": 11.8, "r²SCAN": 11.9, "RPBE": 12.48}, "bulk_modulus_GPa": {"PBEsol": 182, "r²SCAN": 179, "RPBE": 156}, "elastic_constants_in_PBEsol_GPa": {"C11": 294, "C12": 178, "C13": 100, "C22": 244, "C23": 165, "C33": 246, "C44": 119, "C55": 142, "C66": 141}}, "structure_in_PBEsol": {"point_group_within_0.04_Å": "m", "in_words": "One Mo has 6 Si at 2.35 to 2.49 Å, and lies 0.17 Å from a site of Ni, which in the perfect crystal has 6 neighbours at a mean 2.33 Å.", "nearest_atoms_Å": ["Mo 0.00 0.00 0.00", "Si -1.82 0.00 -1.48", "Si 1.62 1.76 -0.43", "Si 1.62 -1.76 -0.43", "Si -1.05 -1.64 1.48", "Si -1.05 1.64 1.48", "Si 0.81 0.00 2.35"]}, "Bader_charges_and_volumes_in_PBEsol": "Mo +0.04 e and 14.7 Å³; the perfect host's Ni -0.57 e and 12.2 Å³; the perfect host's Si +0.57 e and 11.4 Å³", "elastic_dipole_eV": {"PBEsol": [10.5, 6.0, 10.5, 0.0, 1.3, 0.0], "r²SCAN": [10.7, 5.6, 11.5, 0.0, 1.3, 0.0], "RPBE": [8.9, 4.1, 10.1, 0.0, 1.0, 0.0]}, "relaxation_volume_Å3": {"PBEsol": 8.7, "r²SCAN": 8.9, "RPBE": 8.6}, "slopes_of_the_formation_energy": {"meV_per_%_of_biaxial_strain": {"(0 0 1)": {"PBEsol": -52, "r²SCAN": -50, "RPBE": -30}}, "meV_per_%_of_strain_under_uniaxial_stress": {"[1 0 0]": {"PBEsol": -71, "r²SCAN": -75, "RPBE": -68}}}, "agreement_of_the_methods": "Each of the defect's volumes and slopes has 3 methods. Of the 3 that aren't close to zero, they agree on every sign, and their range is a median 9% of the largest size.", "series_in_PBEsol": {"hydrostatic_pressure": {"volume_change_%": [-1.5, 0.0, 1.5], "pressure_GPa": [2.82, 0.0, -2.63], "defect": {"change_in_formation_energy_meV": [151, 0, -145], "mean_distance_from_Mo_to_its_6_nearest_Si_Å": [2.425, 2.433, 2.442]}}, "biaxial_strain_on_(0 0 1)": {"strain_%": [-2.0, -1.0, 0.0, 1.0, 2.0], "stress_GPa": [-6.68, -3.2, 0.0, 2.91, 5.59], "volume_change_per_unit_strain": 0.92, "defect": {"change_in_formation_energy_meV": [66, 41, 0, -62, -135], "mean_distance_from_Mo_to_its_6_nearest_Si_Å": [2.414, 2.423, 2.433, 2.444, 2.453]}}, "uniaxial_stress_along_[1 0 0]": {"strain_%": [-1.0, 0.0, 1.0], "stress_GPa": [-1.74, 0.0, 1.46], "volume_change_per_unit_strain": 0.32, "defect": {"change_in_formation_energy_meV": [71, 0, -73], "mean_distance_from_Mo_to_its_6_nearest_Si_Å": [2.433, 2.433, 2.434]}}}, "run_times": ["PBEsol relaxation, in the DFT code (96 atoms): 32 s on 32 vCPUs (Intel Xeon).", "PBEsol relaxation and search for lower states of the perfect supercell, in the DFT code (96 atoms): 40 s on 32 vCPUs (AMD EPYC).", "PBEsol relaxation and search for lower states, in the DFT code (96 atoms): 377 s on 32 vCPUs (Intel Xeon).", "PBEsol relaxations and searches for lower states under strain of the perfect supercell, in the DFT code, 3 runs (96 atoms): 86 to 167 s each on 32 vCPUs (AMD EPYC).", "PBEsol relaxations and searches for lower states under strain, in the DFT code, 3 runs (96 atoms): 595 to 2,045 s each on 32 vCPUs (Intel Xeon).", "r²SCAN relaxation and search for lower states of the perfect supercell, in the DFT code (96 atoms): 93 s on 32 vCPUs (AMD EPYC).", "r²SCAN relaxation and search for lower states, in the DFT code (96 atoms): 580 s on 32 vCPUs (AMD EPYC).", "RPBE relaxation and search for lower states of the perfect supercell, in the DFT code (96 atoms): 44 s on 32 vCPUs (AMD EPYC).", "RPBE relaxation and search for lower states, in the DFT code (96 atoms): 326 s on 32 vCPUs (Intel Xeon)."]}